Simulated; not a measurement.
{"formula": "MnCu3", "space_group": "Pm-3m", "property": "shifts of the vibrations at Γ with pressure", "method": {"name": "harmonic modes at Γ, from force constants by displacements in r²SCAN, in cells with 2% less and more volume, with the shape and atoms relaxed, in the same magnetic order", "program": "The DFT code, with our own scripts for the modes and their slopes", "known_error": "In our only test on a metal, Sb, the slope was nearly twice the measured one, while in 14 insulators without moments, half of 62 measured slopes, all under 10 cm⁻¹ per GPa, were met within 0.4."}, "notes": ["A Grüneisen parameter is −d ln ν/d ln V, and a slope is that times the frequency over the bulk modulus, both at zero pressure and 0 K.", "In our tests, two codes' Grüneisen parameters differed by up to 0.15 for lines above 170 cm⁻¹, and mostly by up to 0.4 for those from 90 to 150, and none under 90 was compared. For a line near 90 cm⁻¹ that pressure softens fast, they were −5.9 and −4.4.", "The magnetic order lowers the symmetry, and so splits some lines. Their means are given.", "The k-points can move a metal's low modes far: in our tests a denser mesh raised one by half in one metal, and made a large imaginary one real in another.", "The remaining notes are on the crystal's structure and ground state.", "r²SCAN can give a metal moments that are too large, or that the real one lacks, and can choose the wrong order."], "caution": "Some of these results are doubtful; see the notes after them.", "values": {"highest_mode_slope_cm-1_per_GPa": 3.8, "highest_mode_gruneisen_parameter": 2.03, "least_gruneisen_parameter_of_modes_from_50_cm-1": 1.88, "modes": [{"frequency_cm-1": 165, "symmetry": "T1u", "allowed_in": "infrared", "gruneisen_parameter": 2.2, "slope_cm-1_per_GPa": 2.6, "kinetic_energy_and_motion": "Cu 76%, Mn 24%"}, {"frequency_cm-1": 171, "symmetry": "T2u", "allowed_in": "neither Raman nor infrared", "gruneisen_parameter": 1.88, "slope_cm-1_per_GPa": 2.4, "kinetic_energy_and_motion": "Cu 100%"}, {"frequency_cm-1": 252, "symmetry": "T1u", "allowed_in": "infrared", "gruneisen_parameter": 2.03, "slope_cm-1_per_GPa": 3.8, "kinetic_energy_and_motion": "Mn 53%, Cu 47%"}], "bulk_modulus_GPa": 136}, "structure": {"cell": {"a": 3.673}, "sites": [["Mn", "1a", 0, 0, 0], ["Cu", "3c", 0, 0.5, 0.5]], "relaxed_in": "r²SCAN", "starting_structure": "an ordered model of a disordered alloy, made by putting other elements into a structure from the Materials Project or the Crystallography Open Database and relaxing it with the learned potential PET-OMat"}, "ground_state": {"method": "r²SCAN", "program": "dft", "energy_above_hull_meV_per_atom": 51, "magnetic_order": "antiferromagnetic"}, "notes_on_the_results": {"notes": ["If it's really a metal, free electrons largely hide the infrared lines.", "A separate calculation of its harmonic spectrum, by frozen waves, found no imaginary mode at its own wavevectors.", "The remaining notes are on the crystal's structure and ground state.", "Another structure of this formula, one from the Materials Project in space group P6_3/mmc, lies 16 meV per atom below the crystal.", "In its magnetic order, a distortion strains the crystal by up to 1.4%, which is averaged out in the structure that is given."]}, "run_times": {"this_property": ["r²SCAN relaxation in a fixed cell, 5 runs (8 atoms, 968 k-points, spin-polarised, 1 step): 11 to 14 s each on 16 vCPUs (AMD EPYC), summing to 62 s.", "r²SCAN finite-difference Γ-point phonons with their ground state, 3 runs (8 atoms, 968 k-points, spin-polarised): 5.8 to 7.1 min each on 16 vCPUs (AMD EPYC), summing to 20 min.", "Together these used 5.5 vCPU-hours."]}}